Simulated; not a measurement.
{"formula": "Mg3RhAu2", "space_group": "P4/mmm", "property": "electric field gradients and quadrupole couplings", "method": {"name": "r²SCAN", "program": "dft", "known_error": "These runs use's own PAW data, which differ from the ground state's."}, "notes": ["The gradients are for atoms at rest. Vzz is the tensor's principal value of largest size. A coupling is the size of eQVzz/h, for the isotope's tabulated quadrupole moment Q (Stone, IAEA, INDC(NDS)-0833, 2021). A site's number counts its element's sites in the structure's order.", "Spin–orbit coupling is left out, which can move the gradients at and beside Au. In our tests it moved some heavy elements' by next to nothing, and Bi's in Bi₂Se₃ by over half."], "caution": "Some of these results are doubtful; see the notes after them.", "values": {"sites": {"Mg1": {"Vzz_1e21_V_per_m2": 0.0}, "Mg2": {"Vzz_1e21_V_per_m2": 0.12, "asymmetry": 0.0, "isotope": "25Mg", "quadrupole_coupling_size_MHz": 0.591, "highest_NQR_line_MHz": 0.177}, "Rh": {"Vzz_1e21_V_per_m2": 3.41, "asymmetry": 0.0}, "Au": {"Vzz_1e21_V_per_m2": -6.5, "asymmetry": 0.0, "Vzz_axis": "along c (towards a neighbouring Rh)", "isotope": "197Au", "quadrupole_coupling_size_MHz": 86.0, "highest_NQR_line_MHz": 43.0}}}, "structure": {"cell": {"a": 3.2, "c": 9.674}, "sites": [["Mg", "1a", 0, 0, 0], ["Mg", "2g", 0, 0, 0.3487], ["Rh", "1d", 0.5, 0.5, 0.5], ["Au", "2h", 0.5, 0.5, 0.1753]], "relaxed_in": "r²SCAN", "starting_structure": "a calculated one from the Alexandria database"}, "ground_state": {"method": "r²SCAN", "program": "dft", "energy_above_hull_meV_per_atom": 15, "magnetic_order": "none"}, "notes_on_the_results": {"notes": ["By Löwdin's projections in the DFT code, Au's d orbitals hold 9.83 electrons, and dxy + dx²−y² − (dxz + dyz)/2 − dz² is 0.00, with z along the axis of Vzz. These counts move charge from anions to cations, so they compare only between sites with like neighbours, and to about 0.03 electron. A positive imbalance makes Vzz more positive, but uneven p orbitals, which aren't counted, often outweigh it.", "At Mg1, Vzz is under 0.005 in size, and is counted as zero.", "The gradient at Au is less sure than the known error says. Those of linear gold(I) were 11 to 38% too small, and those of square-planar gold(III) up to 1.9 mm/s off, most of all where the measured one is near zero.", "At Mg2 and Rh, a coarser mesh of k-points may change the gradient by up to a quarter, or by 0.04 × 10²¹ V/m² where it is small."]}, "run_times": {"this_property": ["r²SCAN single point with electric field gradients (6 atoms, 3,888 k-points): 60 s on 4 vCPUs (Intel Xeon).", "r²SCAN single point with electric field gradients on a coarser k-mesh as a check (6 atoms, 1,960 k-points): 23 s on 4 vCPUs (Intel Xeon).", "r²SCAN single point (6 atoms, 864 k-points): 13 s on 4 vCPUs (AMD EPYC).", "Together these used 6.4 vCPU-minutes."]}}